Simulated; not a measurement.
{"formula": "Ba7Sr4Ca", "space_group": "C2/m", "property": "Bader charges", "method": {"name": "r²SCAN, with Bader's analysis of the density", "program": "our DFT code", "known_error": "In our tests on over 100 crystals, our DFT code's and VASP's mean charges of an element differed by 0.01 e in the median, and by about 0.3 e at most, in perchlorates, where our DFT code's match a calculation with all the electrons."}, "notes": ["Sites are numbered by element in the order of the structure's list, and are given only where an element's atoms differ by 0.05 e or more.", "A Bader charge is not an oxidation state: in a salt it's usually smaller, and in an alloy it also counts how the atoms share the space.", "Our own script averages the atoms' charges, and gives any maximum of the density on a bond between two like atoms of a non-metal or metalloid to those atoms."], "caution": "Some of these results are doubtful; see the notes after them.", "structure": {"cell": {"a": 11.919, "b": 7.077, "c": 17.304, "beta": 92.98}, "sites": [["Ba", "2a", 0, 0, 0], ["Ba", "4i", 0.0037, 0, 0.2571], ["Ba", "4i", 0.335, 0, 0.4233], ["Ba", "4i", 0.3385, 0, 0.1674], ["Sr", "4i", 0.328, 0, 0.9166], ["Sr", "4i", 0.3292, 0, 0.6695], ["Ca", "2c", 0, 0, 0.5]], "relaxed_in": "r²SCAN", "starting_structure": "a calculated one from the Alexandria database"}, "values": {"mean_charges_e": null}, "ground_state": {"method": "r²SCAN", "program": "our DFT code", "energy_above_hull_meV_per_atom": 11, "magnetic_order": "antiferromagnetic"}, "notes_on_the_results": {"notes": ["A run for this analysis departs from the ground state's: the energy differs by over 25 meV per atom and a moment differs by 0.20 μB. So one of the two isn't converged, or they are in different states. For that reason its figures, which follow, don't count as the crystal's values.", "Bader charges, in e, as each element's mean: Ba +0.38, Sr −0.38 and Ca −1.11.", "Where an element's atoms differ, their charges by site are: Ba1 +0.35, Ba2 +0.29, Ba3 +0.57, Ba4 +0.29, Sr1 −0.42 and Sr2 −0.34.", "The atoms' regions have mean volumes, in Å³, of: Ba 54.3, Sr 67.5 and Ca 78.9.", "The remaining notes are on the crystal's structure and ground state.", "The crystal's relaxation began in space group P-3m1 with 12 atoms in the primitive cell, and didn't keep that symmetry.", "DFT often gives a metal weak moments that the real one lacks, so this one's may not be real."]}, "run_times": {"this_property": ["Our DFT code, r²SCAN single point with Bader charges, 2 runs (24 atoms, 60 k-points, spin-polarised): 6.8 to 8.4 min each on 16 vCPUs (AMD EPYC)."]}}